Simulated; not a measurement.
{"formula": "Ca2NiCu3", "space_group": "P6_3/mmc", "property": "optical response and colour of a metal", "method": {"name": "r²SCAN", "program": "dft", "known_error": "In our tests on 21 metals, its reflectance near 633 nm missed the measured one by 4 percentage points in the median, but by 19 to 28 in copper, TiN and AuAl₂, and in an earlier test by 38 in VN."}, "notes": ["The spectrum is that of independent particles, without local fields or spin–orbit coupling. The free electrons' damping isn't calculated, but taken as 0.1 eV. The transitions between bands are smeared by 0.1 eV, and their lifetimes, which would smooth peaks and dips, are left out.", "A reflectance is a flat surface's at normal incidence, and the colour is that of its mirror reflection in daylight. They and ε are means over polarisations. The film is free-standing and has that mean ε, and the sunlight is AM1.5G. The sphere is far smaller than the wavelength, and a value for a range is a mean over photon energy.", "r²SCAN puts the filled d bands of Cu too high, so any transitions from them begin too low, in a true metal by some tenths of an eV.", "The lowest plasmon is taken as the first energy at which ε₁ rises through zero with an ε₂ under 2, or under 5 if that zero is sharp. The strongest peak of energy loss can lie far higher. Over 8 eV ε₁ often grazes zero, so the plasmon can be many eV wide, and another zero could have counted. Its energy hasn't been tested against measurement."], "values": {"unscreened_plasma_energy_of_free_electrons_eV": 4.17, "least_unscreened_plasma_energy_over_polarisations_eV": 3.95, "polarisation_of_plasmon_and_onset": "along c", "lowest_plasmon_eV": 8.22, "interband_onset_eV": null, "reflectance_percent": {"450 nm": 54, "550 nm": 61, "633 nm": 64, "650 nm": 64}, "permittivity_at_633_nm": {"ε1": -8.9, "ε2": 14}, "interband_ε2": {"0.5 eV": 97, "0.75 eV": 48, "1 eV": 28, "1.25 eV": 28, "1.5 eV": 20, "2 eV": 13, "3 eV": 7.9, "5 eV": 4.0}, "plasmonic_quality_−ε1/ε2_at_633_nm": 0.65, "colour_CIELAB": {"L*": 82, "a*": 2, "b*": 7, "C*": 7}, "sunlight_absorbed_by_an_opaque_piece_percent": 34, "daylight_through_a_10_nm_film_percent": 36, "width_of_hyperbolic_range_eV": 0.0, "absorption_of_a_small_sphere_in_water_um2_per_um3": {"400 to 700 nm": 26, "700 to 1350 nm": 5.2}, "mean_interband_ε2_from_800_to_2500_nm": 40}, "structure": {"cell": {"a": 5.17, "c": 8.571}, "sites": [["Ca", "4f", "1/3", "2/3", 0.0592], ["Ni", "2a", 0, 0, 0], ["Cu", "6h", 0.838, 0.676, 0.25]], "relaxed_in": "r²SCAN", "starting_structure": "a calculated one from the Alexandria database"}, "ground_state": {"method": "r²SCAN", "program": "dft", "energy_above_hull_meV_per_atom": 36, "magnetic_order": "none"}, "notes_on_the_results": {"notes": ["The free electrons' plasma energy is 4.17 eV (4.0 across c and 4.6 along c). The plasmon is given for light polarised along c, where the crystal conducts best. With the transitions between bands, the lowest plasmon lies at 8.22 eV, where that polarisation's ε₁ rises through zero and ε₂, with the free electrons' part, is 1.9.", "For light polarised along c, the ε₂ of the transitions between bands is already over 1 at 0.3 eV, the lowest energy that is looked at, so no onset is given. A clear window, in which it stays under 1 just above the plasmon, is looked for only where the plasmon lies under 5 eV.", "At 633 nm, by axis, ε is −6.6 + 15i across c and −13 + 11i along c. Depending on the polarisation, it reflects 59% across c and 73% along c, a contrast of 14 points.", "The absorption of a small sphere of it in water has no strong, clear peak between 0.5 and 5 eV, but rises to 112 μm² per μm³ by 5 eV. The sphere's plasmon needs ε₁ near −3.5 and a small ε₂."]}, "run_times": {"this_property": ["r²SCAN single point with independent-particle optics (12 atoms, 405 k-points, 186 bands, k·p interpolation between the k-points): 2.1 min on 4 vCPUs (AMD EPYC)."]}}